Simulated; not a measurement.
{"formula": "BiVO4", "space_group": "I4_1/amd", "property": "point defect", "of": {"defect": "interstitial O"}, "method": {"name": "HSE06 supercell at one k-point, with the atoms held where r²SCAN left them after a search in PBEsol, and corrected for its size", "program": "VASP 6.6.1, with our DFT code for the band gap and the permittivities, and pydefect 0.10.1 for the correction", "known_error": "This sort of defect wasn't checked systematically, but donors' levels deeper than 0.1 eV were 0.3 eV from measured ones on average, and anion vacancies' 0.5 eV."}, "notes": ["Charges from +2 to −2 were calculated, in a supercell of 48 atoms whose images lie 9.7 Å apart. There, at one mean-value k-point, away from Γ, VASP relaxed 16 defect structures with PBEsol, and then, with r²SCAN, the best at each charge that the defect held. A relaxation stops, often at its first step in the second functional, once it is predicted to gain under 4 meV more in the first or 8 meV in the second, and that gain is counted. One that runs out of steps may have up to 50 meV left. The size correction (after Kumagai and Oba) uses a static permittivity of 49 to 52 by axis.", "Each charge's spin was chosen at a k-point that splits degenerate levels, and in PBEsol unless another came close there, so a higher one may be the true one. Only its likeliest places were calculated, so a lower one may have been missed. Only the nearest neighbours are listed, so longer bonds may be left out.", "In such a compound of Bi and V, HSE06's gap may be too wide as well as too narrow, and the levels' depths err with it.", "The remaining notes are on the crystal's structure and ground state.", "With spin–orbit coupling a gap in r²SCAN is usually too narrow, so it needn't be nearer the real one than the gap without."], "caution": "Some of these results are doubtful; see the notes after them.", "values": {"host_band_gap_eV": 3.74, "stable_charges": [1, 0, -2], "transition_levels": [{"charges": "+1/0", "above_valence_band_eV": 0.82, "below_conduction_band_eV": 2.92}, {"charges": "0/-2", "above_valence_band_eV": 2.11, "below_conduction_band_eV": 1.63}]}, "structure": {"origin_choice": 2, "cell": {"a": 7.303, "c": 6.441}, "sites": [["Bi", "4a", 0, 0.75, 0.125], ["V", "4b", 0, 0.25, 0.375], ["O", "16h", 0, 0.0689, 0.2059]], "relaxed_in": "r²SCAN", "starting_structure": "a measured one from the Crystallography Open Database"}, "ground_state": {"method": "r²SCAN", "program": "our DFT code", "energy_above_hull_meV_per_atom": 0, "magnetic_order": "none"}, "notes_on_the_results": {"notes": ["VASP then ran HSE06 on four of the defect's structures and on the perfect cell, with the atoms held. Those are the states that were stable in r²SCAN or might become so, and the hybrid hasn't tested any other charge. The valence-band top is the perfect cell's highest level, moved by r²SCAN's step from its k-point to the true top, and the gap of 3.7 eV is HSE06's by our DFT code. These values leave out spin–orbit coupling, which narrows the ground state's gap by 0.20 eV.", "As the Fermi level rises through the gap, the defect's charge goes from +1 to 0, then −2. (+1/0) lies 0.82 eV above the valence-band top and 2.92 eV below the conduction-band bottom. (0/−2) lies 2.11 eV above the valence-band top and 1.63 eV below the conduction-band bottom. It takes more than one electron at once (negative U), and there the charge −1 lies 0.48 eV higher.", "Counting from the valence-band top, the study from r²SCAN's energies, in the same gap, has (+1/0) at 0.74 eV; (0/−2) at 1.89 eV.", "At a charge of −2, it has 2 V at 1.90 to 2.12 Å and 1 Bi at 2.30 Å, and 2 O atoms have moved 0.7 to 0.8 Å away from it. At a charge of 0, it has 1 O at 1.51 Å, and one O atom has moved 0.9 Å away from it. At a charge of +1, with one unpaired electron and 81% of the atoms' spin on two O, it has 1 O at 1.39 Å.", "At a charge of +1, HSE06 leaves a force of 1.8 eV/Å, net of any in the perfect cell, on an atom, so that state might gain up to some tenths of an eV by relaxing.", "Another form of this crystal is 1 meV per atom lower, so this one may be unstable to a distortion that this supercell can't hold.", "The remaining notes are on the crystal's structure and ground state.", "Without spin–orbit coupling, a wide gap in r²SCAN of an oxide of Bi is typically within about 10% of the measured edge of absorption."]}, "run_times": {"this_property": ["Our DFT code, r²SCAN single point (12 atoms, 4×4×4 k-mesh): 8 s on 4 vCPUs (AMD EPYC).", "Our DFT code, HSE06 single point with band energies (12 atoms, 4×4×4 k-mesh, bands at 3 k-points): 38 s on 16 vCPUs (AMD EPYC).", "Our DFT code, r²SCAN single point with band energies (12 atoms, 5×5×5 k-mesh, bands at 4 k-points): 7 s on 4 vCPUs (AMD EPYC).", "Our DFT code, r²SCAN DFPT Γ-point phonons, permittivity and Born charges with their ground state (12 atoms, 5×5×5 k-mesh, further k-points of its own for the field's response): 34 s on 16 vCPUs (AMD EPYC).", "pydefect, finite-size charge corrections, 18 runs: 1 to 3 s each on 4 vCPUs, summing to 37 s.", "Its runs, timed or not, include those on the perfect crystal, and the semilocal search for the defect's structures."]}}